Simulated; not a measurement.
{"formula": "NiTiO3", "space_group": "R3c", "property": "surface energy and band edges", "of": {"face": "(1 1 -2 0)", "termination": "O, with O at 0.68 Å and O at 0.97 Å beneath it as cut"}, "method": {"name": "r²SCAN+U (U = 2.4 eV on Ni and 1.4 eV on Ti) on a slab, with HSE06 for the band edges that are marked so", "program": "dft", "known_error": "Magnets with a gap are untested, and on ten faces of other crystals ionisation energies were on average 0.8 eV too low in r²SCAN and 0.4 eV off in HSE06, and up to 1.7 and 1.1 too low. No slab in those tests had a U."}, "notes": ["The slab was started in the crystal's magnetic order, and no other was tried at the face.", "The moments are sizes, for each element's outermost atoms, however deep those lie. Each is within a sphere whose radius is about 0.4 of its atom's shortest bond, so a change in that bond at the face changes the value by that alone.", "The cut isn't flat, but goes round some atoms.", "The cut breaks 19.9 Ni–O (2.04 to 2.09 Å) and 10.0 Ti–O (2.14 Å) bonds per nm², for the two new faces together.", "With a U, the d or f electrons at a face may have several states, and no other was sought.", "The slab is bare and stoichiometric. A learned potential (PET-OMat) chose its cut and starting positions, from which r²SCAN+U relaxed it, with its middle held. A reconstruction may have been missed.", "The remaining notes are on the crystal's structure and ground state.", "In our tests on oxides of divalent Mn or Ni, the gap in r²SCAN with a U was mostly too narrow, by up to 1.8 eV.", "r²SCAN+U can choose the wrong magnetic order, or give one to a crystal that really has none."], "caution": "Some of these results are doubtful; see the notes after them.", "values": {"surface_energy_J_per_m2": 1.64, "ionisation_energy_eV": 6.73, "electron_affinity_eV": 3.66, "ionisation_energy_hse06_eV": 7.35, "electron_affinity_hse06_eV": 3.3, "gap_at_face_eV": 3.07, "tensile_surface_stress_averaged_over_directions_N_per_m": 4.1, "outer_atoms_move_out_from_slab_middle_A": {"O": -0.71}, "moment_within_spheres_of_topmost_atoms_μB": {"Ni": 1.65}, "their_moment_within_spheres_in_the_crystal_μB": {"Ni": 1.67}}, "structure": {"cell": {"a": 5.035, "c": 13.815}, "sites": [["Ni", "6a", 0, 0, 0], ["Ti", "6a", 0, 0, 0.2076], ["O", "18b", 0.0374, 0.3465, 0.2683]], "relaxed_in": "r²SCAN+U (U = 2.4 eV on Ni and 1.4 eV on Ti)", "starting_structure": "a calculated one from the Alexandria database", "slab": {"atoms": 70, "thickness_A": 17.6, "surface_cell": {"a": 5.45, "b": 7.42, "gamma": 83.9}}}, "ground_state": {"method": "r²SCAN+U", "program": "dft", "energy_above_hull_meV_per_atom": 10, "magnetic_order": "antiferromagnetic"}, "notes_on_the_results": {"notes": ["Relaxing moves O atoms by up to 1.6 Å, so the values are of a face that has rearranged, and may no longer end as it was cut.", "Another cut of this face gives 1.57 J/m².", "The remaining notes are on the crystal's structure and ground state.", "The crystal lies 10 meV per atom above another structure of this formula, a measured one (COD 9007389) in space group R-3."]}, "run_times": {"this_property": ["The learned potential PET-OMat, first guess at the structure, which DFT may not use (10 atoms): 12 s on 4 vCPUs (AMD EPYC).", "The learned potential PET-OMat, screening and relaxations of candidate slabs, 5 runs (at most 96 atoms): from 76 s (1 face) to 5.9 min (13 faces) on 16 vCPUs, summing to 13 min.", "r²SCAN+U relaxation in a fixed cell, 4 runs (9 k-points, spin-polarised, cell with vacuum): from 67 s (50 atoms, 6 steps) to 3.1 min (70 atoms, 8 steps) on 16 vCPUs, summing to 7.3 min.", "r²SCAN+U single point, 20 runs (spin-polarised): from 8 s (20 atoms, 81 k-points) to 16 min (50 atoms, 110 k-points, cell with vacuum) on 16 vCPUs, summing to 63 min.", "r²SCAN+U single point, 4 runs (10 atoms, spin-polarised): from 15 s (96 k-points) to 37 s (120 k-points) on 4 vCPUs, summing to 98 s.", "r²SCAN+U single point (120 atoms, 49 k-points, spin-polarised, cell with vacuum): 24 min on 32 vCPUs (Intel Xeon).", "r²SCAN+U single point with band energies, 2 runs (70 atoms, 12 k-points, bands at 29 k-points, spin-polarised, cell with vacuum): 5.7 to 5.8 min each on 16 vCPUs (Intel Xeon).", "r²SCAN+U single point with band energies (10 atoms, 4×4×4 k-mesh, bands at 1 k-point, spin-polarised): 8 s on 4 vCPUs (Intel Xeon).", "HSE06 single point with band energies (10 atoms, 4×4×4 k-mesh, bands at 7 k-points, spin-polarised): 29 s on 16 vCPUs (AMD EPYC).", "HSE06 single point, 2 runs (50 atoms, 6 k-points, spin-polarised, cell with vacuum): 3.9 to 4.2 min each on 16 vCPUs.", "Together these used 40 vCPU-hours.", "These runs were for 7 cuts of its faces together."]}}